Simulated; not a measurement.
{"formula": "NiCr2O4", "space_group": "Ima2", "property": "infrared spectrum", "method": {"name": "r²SCAN+U (U = 2.4 eV on Ni and 1 eV on Cr), from the harmonic vibrations at Γ and the Born charges, with those charges from Berry phases, and with the electronic permittivity in HSE06", "program": "dft", "known_error": "In our tests of r²SCAN on 200 measured infrared and Raman lines of 41 crystals, half of the frequencies were within 1.6% and nine in ten within 7%, soft ones worst, but no intensity was compared with a measurement; none of those tests was on a magnet."}, "notes": ["In our tests HSE06's electronic permittivity was 5% below the measured one in MnO, and 7 to 25% below PBEsol+U's in four oxides.", "By symmetry, the optical modes are 8A2, seen in Raman spectra alone; and 11A1 + 8B1 + 12B2, seen in both Raman and infrared spectra.", "Only a few kinds of bond are examined in naming a mode's motion, so it may also stretch others.", "The lines are at their harmonic, transverse frequencies. Stability away from Γ wasn't calculated. Intensities are areas, averaged over directions and for a mole of the formula as it's written. A relative one has the largest as 100, and is null where symmetry forbids the line. Brackets give the direction of the field that is absorbed. Only the main shares of the kinetic energy are given.", "The remaining notes are on the crystal's structure and ground state.", "In our tests on oxides, the gap in r²SCAN with a U missed measured ones by 0.5 eV on average, and was about as often too wide as too narrow.", "r²SCAN+U can choose the wrong magnetic order, or give one to a crystal that really has none."], "caution": "The crystal's structure or ground state is in some doubt; see the notes after the results.", "structure": {"cell": {"a": 6.063, "b": 8.172, "c": 5.83}, "sites": [["Ni", "4b", 0.25, 0.1336, 0], ["Cr", "4a", 0, 0, 0.4994], ["Cr", "4b", 0.25, 0.7484, 0.2444], ["O", "4b", 0.25, 0.5045, 0.224], ["O", "4b", 0.25, 0.5085, 0.7734], ["O", "8c", 0.0291, 0.7428, 0.9958]], "relaxed_in": "r²SCAN+U (U = 2.4 eV on Ni and 1 eV on Cr)", "starting_structure": "a measured one from the Crystallography Open Database"}, "values": {"infrared_active_lines": 31, "strongest_line_cm-1": 489, "its_intensity_km_per_mol": 961, "total_intensity_km_per_mol": 4453, "highest_polar_longitudinal_frequency_cm-1": 722, "lines": [{"frequency_cm-1": 185, "symmetry": "A1 (∥ c)", "relative_intensity": 0, "raman_active": true, "kinetic_energy": "Ni 94%"}, {"frequency_cm-1": 192, "symmetry": "B2 (∥ b)", "relative_intensity": 4, "raman_active": true, "kinetic_energy": "Ni 58%, Cr 29%"}, {"frequency_cm-1": 195, "symmetry": "A1 (∥ c)", "relative_intensity": 2, "raman_active": true, "kinetic_energy": "Ni 49%, Cr 36%, O 16%"}, {"frequency_cm-1": 200, "symmetry": "B2 (∥ b)", "relative_intensity": 0, "raman_active": true, "kinetic_energy": "Ni 92%"}, {"frequency_cm-1": 200, "symmetry": "A2", "relative_intensity": null, "raman_active": true, "kinetic_energy": "Cr 50%, Ni 35%, O 15%"}, {"frequency_cm-1": 201, "symmetry": "B1 (∥ a)", "relative_intensity": 3, "raman_active": true, "kinetic_energy": "Cr 45%, Ni 34%, O 21%"}, {"frequency_cm-1": 205, "symmetry": "A2", "relative_intensity": null, "raman_active": true, "kinetic_energy": "Ni 57%, Cr 30%"}, {"frequency_cm-1": 207, "symmetry": "A1 (∥ c)", "relative_intensity": 0, "raman_active": true, "kinetic_energy": "Cr 73%, O 20%"}, {"frequency_cm-1": 214, "symmetry": "B1 (∥ a)", "relative_intensity": 0, "raman_active": true, "kinetic_energy": "Cr 66%, O 20%"}, {"frequency_cm-1": 309, "symmetry": "B2 (∥ b)", "relative_intensity": 0, "raman_active": true, "kinetic_energy": "Cr 97%"}, {"frequency_cm-1": 311, "symmetry": "A2", "relative_intensity": null, "raman_active": true, "kinetic_energy": "Cr 97%"}, {"frequency_cm-1": 368, "symmetry": "B1 (∥ a)", "relative_intensity": 0, "raman_active": true, "kinetic_energy": "Cr 47%, O 30%, Ni 24%"}, {"frequency_cm-1": 369, "symmetry": "A1 (∥ c)", "relative_intensity": 3, "raman_active": true, "kinetic_energy": "Cr 72%, Ni 16%"}, {"frequency_cm-1": 369, "symmetry": "B2 (∥ b)", "relative_intensity": 10, "raman_active": true, "kinetic_energy": "Cr 73%, Ni 15%"}, {"frequency_cm-1": 425, "symmetry": "A2", "relative_intensity": null, "raman_active": true, "kinetic_energy": "O 99%", "motion": "stretches Cr–O"}, {"frequency_cm-1": 427, "symmetry": "B2 (∥ b)", "relative_intensity": 0, "raman_active": true, "kinetic_energy": "O 100%", "motion": "stretches Cr–O"}, {"frequency_cm-1": 429, "symmetry": "B1 (∥ a)", "relative_intensity": 47, "raman_active": true, "kinetic_energy": "O 79%, Cr 20%", "motion": "stretches Cr–O"}, {"frequency_cm-1": 435, "symmetry": "B1 (∥ a)", "relative_intensity": 29, "raman_active": true, "kinetic_energy": "O 82%, Cr 18%", "motion": "stretches Cr–O"}, {"frequency_cm-1": 449, "symmetry": "A2", "relative_intensity": null, "raman_active": true, "kinetic_energy": "O 86%", "motion": "stretches Cr–O"}, {"frequency_cm-1": 449, "symmetry": "B1 (∥ a)", "relative_intensity": 7, "raman_active": true, "kinetic_energy": "O 97%", "motion": "stretches Cr–O"}, {"frequency_cm-1": 451, "symmetry": "A1 (∥ c)", "relative_intensity": 4, "raman_active": true, "kinetic_energy": "O 93%", "motion": "stretches Cr–O"}, {"frequency_cm-1": 455, "symmetry": "A1 (∥ c)", "relative_intensity": 8, "raman_active": true, "kinetic_energy": "O 86%", "motion": "stretches Cr–O"}, {"frequency_cm-1": 461, "symmetry": "B2 (∥ b)", "relative_intensity": 0, "raman_active": true, "kinetic_energy": "Cr 88%"}, {"frequency_cm-1": 469, "symmetry": "B1 (∥ a)", "relative_intensity": 11, "raman_active": true, "kinetic_energy": "O 73%, Cr 26%", "motion": "stretches Cr–O"}, {"frequency_cm-1": 482, "symmetry": "A2", "relative_intensity": null, "raman_active": true, "kinetic_energy": "O 92%", "motion": "stretches Cr–O"}, {"frequency_cm-1": 489, "symmetry": "B2 (∥ b)", "relative_intensity": 100, "raman_active": true, "kinetic_energy": "O 68%, Cr 32%", "motion": "stretches Cr–O"}, {"frequency_cm-1": 489, "symmetry": "A1 (∥ c)", "relative_intensity": 78, "raman_active": true, "kinetic_energy": "O 73%, Cr 26%", "motion": "stretches Cr–O"}, {"frequency_cm-1": 490, "symmetry": "B2 (∥ b)", "relative_intensity": 4, "raman_active": true, "kinetic_energy": "O 90%", "motion": "stretches Cr–O"}, {"frequency_cm-1": 509, "symmetry": "A1 (∥ c)", "relative_intensity": 17, "raman_active": true, "kinetic_energy": "O 90%", "motion": "stretches Cr–O"}, {"frequency_cm-1": 520, "symmetry": "B2 (∥ b)", "relative_intensity": 0, "raman_active": true, "kinetic_energy": "O 94%"}, {"frequency_cm-1": 524, "symmetry": "A2", "relative_intensity": null, "raman_active": true, "kinetic_energy": "O 94%"}, {"frequency_cm-1": 548, "symmetry": "A2", "relative_intensity": null, "raman_active": true, "kinetic_energy": "O 98%", "motion": "stretches Cr–O"}, {"frequency_cm-1": 590, "symmetry": "B1 (∥ a)", "relative_intensity": 73, "raman_active": true, "kinetic_energy": "O 70%, Cr 29%", "motion": "stretches Cr–O"}, {"frequency_cm-1": 603, "symmetry": "A1 (∥ c)", "relative_intensity": 20, "raman_active": true, "kinetic_energy": "O 86%", "motion": "stretches Cr–O and Ni–O"}, {"frequency_cm-1": 603, "symmetry": "B2 (∥ b)", "relative_intensity": 0, "raman_active": true, "kinetic_energy": "O 98%"}, {"frequency_cm-1": 610, "symmetry": "B2 (∥ b)", "relative_intensity": 32, "raman_active": true, "kinetic_energy": "O 80%, Cr 19%", "motion": "stretches Cr–O and Ni–O"}, {"frequency_cm-1": 611, "symmetry": "A1 (∥ c)", "relative_intensity": 11, "raman_active": true, "kinetic_energy": "O 92%", "motion": "stretches Cr–O and Ni–O"}, {"frequency_cm-1": 651, "symmetry": "B2 (∥ b)", "relative_intensity": 0, "raman_active": true, "kinetic_energy": "O 94%", "motion": "stretches Cr–O and Ni–O"}, {"frequency_cm-1": 685, "symmetry": "A1 (∥ c)", "relative_intensity": 0, "raman_active": true, "kinetic_energy": "O 100%", "motion": "stretches Ni–O and Cr–O"}]}, "ground_state": {"method": "r²SCAN+U", "program": "dft", "energy_above_hull_meV_per_atom": 22, "magnetic_order": "antiferromagnetic", "kind_of_order_is_decided_in_this_method": false}, "notes_on_the_results": {"notes": ["The Born charges, as means over directions and each element's atoms, are 2.21 for Ni, 3.01 for Cr and −2.06 for O. A line's dipole needn't follow from the mean Born charges, since their principal values run from 2.26 to 4.23 for Cr.", "The remaining notes are on the crystal's structure and ground state.", "The crystal's structure is within 0.1 Å of space group Imma.", "The crystal's relaxation began in space group Fd-3m with 14 atoms in the primitive cell, and didn't keep that symmetry.", "The magnetic order is undecided, since the lowest states are too close to rank with confidence.", "In rougher runs, whose k-points may differ, another magnetic order has nearly the lowest one's energy, and a gap in r²SCAN+U that is about 0.5 eV narrower."]}, "run_times": {"this_property": ["r²SCAN+U finite-difference Γ-point phonons with their ground state (28 atoms, 72 k-points, spin-polarised): 6.7 min on one H100 GPU.", "r²SCAN+U single point with Berry-phase polarisation, 22 runs (28 atoms, 100 k-points, spin-polarised): 89 s to 9.3 min each on 16 vCPUs, summing to 98 min.", "r²SCAN+U single point with Berry-phase polarisation, 4 runs (28 atoms, 100 k-points, spin-polarised): 21 to 31 s each on one H100 GPU, summing to 1.8 min.", "HSE06 single point (28 atoms, 3×3×3 k-mesh, spin-polarised): 3.5 min on 16 vCPUs (AMD EPYC).", "HSE06 DFPT permittivity and Born charges with their ground state (28 atoms, 3×3×3 k-mesh, spin-polarised): 21 min on 32 vCPUs (Intel Xeon).", "Together these used 38 vCPU-hours and 8.6 min of an H100."]}}